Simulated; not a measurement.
{"material": "HfO2 with Al on 12.5% of the cation sites and compensating vacancies on 3.12% of the O sites, as a (001) film at 0% biaxial strain", "wanted": "its permittivity, stiffness and piezoelectric constants", "series": ["HfO2 with 2n Al on cation sites and n anion vacancies, in a cell of 32 formula units, as a (001) film at 0% strain: the number n changes", "Fluorite oxides with 4 Al on cation sites and 2 anion vacancies, in a cell of 32 formula units, as a (001) film at 0% strain: the host changes", "HfO2 with 4 X on cation sites and 2 anion vacancies, in a cell of 32 formula units, as a (001) film at 0% strain: the element X changes", "HfO2 with 4 Al on cation sites and 2 anion vacancies, in a cell of 32 formula units, as a (001) film: the strain changes"], "method": "Plane-wave PAW DFT in our DFT code, at 0 K, in a neutral periodic cell of 32 formula units, Hf28Al4O62, with a smooth cutoff centred at 570 eV (510 in HSE06). Structures were searched with the learned potential PET-MAD, and relaxed on the forces of r²SCAN+rVV10. The cations are in one fixed quasi-random arrangement. Vacancies and guest anions are on the lowest sites that a search of each stress-free phase found. The search for the tetragonal phase leans against forms in which Hf and Zr lose their eighth bond, so such a form can lie lower. The film is a bulk cell with no surfaces, whose plane is held at this strain from the same composition's stress-free polar phase (positive is tensile). It can stretch and shear out of that plane. The other phases are clamped to that plane, each in the lowest of the orientations that fit it best. One that wasn't found may last in an orientation that fits less well. Values in r²SCAN, PBEsol and LDA are each relaxed again in that functional, on its own lattice. Gaps are between the last filled and the first empty level on four k-points that include Γ, after a search for lower electronic states, and HSE06's are on the r²SCAN+rVV10 structures. Optical permittivities and Born charges are by perturbation theory, on k-points that our DFT code refines. The ions' harmonic response, the stiffness and the Berry phases are by finite differences on the k-point (¼, ¼, ¼).", "definitions": "Permittivities are relative and at fixed strain, stiffnesses are at fixed field, and piezoelectric constants are the proper ones. All are those of one domain, with no part from moving walls, hopping defects or a change of phase. Axes 1, 2 and 3 are x, y and z, which lie along or near each cell's a, b and c. In the polar phase a is the long axis, and c points along the polarisation as counted from the fluorite structure. The tetragonal phase has a cell like the fluorite's, and its fourfold axis is that of its largest shift, which is usually a. d33f is along the normal of the film, with the plane across it clamped. A mean is a third of the trace. Stiffnesses are the slopes of the stress in the strained state, and C13 is that of σ3. The effective polar frequency is that at which one vibration with all the Born charges' strength would give the ions' part of the permittivity. The shifts are means along axis 3, for a field or a strain along it, and linearity is tested only there. Coordinations are Hoppe's effective ones.", "known_errors": ["Mean errors of r²SCAN+rVV10 against measurements at room temperature, with marks that were set beforehand: monoclinic and polar fluorites' static permittivity, 17% on 4 values (mark 25%); bulk yttria-stabilised zirconia's static permittivity, 21% on 4 values (mark 20%) and 44% on 1 change with doping, which misses; doped tetragonal and cubic films' static permittivity, 41% on 6 values (mark 25%), which misses; yttria-stabilised zirconia's optical permittivity, 9% on 1 value (mark 10%).", "For HfO2 and its alloys alone, the sizes were off by these amounts: static permittivity −31 to +145% (8 values).", "For ZrO2 and its alloys alone, the sizes were off by these amounts: static permittivity −11 to +27% (6 values); optical permittivity +9% (1 value).", "Laboratories differ by up to about half on these permittivities. Stiffnesses, piezoelectric constants, strained films and uncompensated vacancies weren't checked against measurements.", "Against denser k-meshes, in one or two doped cells, the semilocal permittivities, stiffnesses and e33 moved by 0.2% at most, and the shears' e by under 2%, but the one k-point splits tetragonal HfO2's two equal principal values by up to 6%.", "In 16 polar cells VASP, along our DFT code's patterns of shifts, differed on average by 2.9% in the ions' part of ε33, 3.7% in e33 and 0.6% in C33.", "In 3 doped hafnias, the standard deviation between two or three quasi-random arrangements was 0 to 2% in the monoclinic phase's mean static permittivity, 1 to 5% in the polar one's, 18 to 39% in the tetragonal one's and 7 to 43% in e33.", "In 5 doped zirconias, the standard deviation between two or three quasi-random arrangements was 0 to 1% in the monoclinic phase's mean static permittivity, 1 to 10% in the polar one's, 2 to 7% in the tetragonal one's and 3 to 32% in e33."], "doubts": ["Some of these results are doubtful; see the notes after them."], "phases": {"polar orthorhombic (Pca2₁)": {"mean_static_permittivity": {"r²SCAN+rVV10": 23.4, "r²SCAN": 24.1, "PBEsol": 24.7, "LDA": 22.4}, "static_permittivity_normal_to_the_film": {"r²SCAN+rVV10": 27.7, "r²SCAN": 29.0, "PBEsol": 28.8, "LDA": 25.3}, "static_permittivity_11_22_33": {"r²SCAN+rVV10": [18.6, 23.9, 27.7], "r²SCAN": [19.2, 24.2, 29.0], "PBEsol": [19.8, 25.5, 28.8], "LDA": [18.5, 23.4, 25.3]}, "mean_optical_permittivity": {"r²SCAN+rVV10": 4.5, "r²SCAN": 4.46, "PBEsol": 4.88, "LDA": 4.91}, "e33_C_per_m2": {"r²SCAN+rVV10": -2.47, "r²SCAN": -2.39, "PBEsol": -2.34, "LDA": -2.0}, "e31_C_per_m2": {"r²SCAN+rVV10": -2.4, "r²SCAN": -2.37, "PBEsol": -2.28, "LDA": -1.43}, "e32_C_per_m2": {"r²SCAN+rVV10": -1.74, "r²SCAN": -1.35, "PBEsol": -1.72, "LDA": -1.43}, "e15_C_per_m2": {"r²SCAN+rVV10": -0.22, "r²SCAN": -0.08, "PBEsol": -0.22, "LDA": -0.04}, "e24_C_per_m2": {"r²SCAN+rVV10": 0.44, "r²SCAN": 0.46, "PBEsol": 0.48, "LDA": 0.6}, "d33f_pm_per_V": {"r²SCAN+rVV10": -7.13, "r²SCAN": -7.25, "PBEsol": -7.05, "LDA": -5.47}, "C11_C22_C33_GPa": {"r²SCAN+rVV10": [264, 368, 347], "r²SCAN": [247, 372, 341], "PBEsol": [254, 349, 334], "LDA": [309, 375, 365]}, "C23_C13_C12_GPa": {"r²SCAN+rVV10": [115, 60, 105], "r²SCAN": [122, 53, 110], "PBEsol": [111, 62, 101], "LDA": [126, 93, 125]}, "C44_C55_C66_GPa": {"r²SCAN+rVV10": [85, 49, 100], "r²SCAN": [84, 35, 90], "PBEsol": [79, 45, 95], "LDA": [84, 60, 107]}, "gap_eV": {"r²SCAN+rVV10": 4.34, "r²SCAN": 4.42, "PBEsol": 3.86, "LDA": 3.81, "HSE06": 5.5}, "lattice_constants_A": {"r²SCAN+rVV10": [5.248, 4.973, 5.027], "r²SCAN": [5.278, 4.982, 5.047], "PBEsol": [5.243, 4.976, 5.025], "LDA": [5.182, 4.937, 4.979]}, "what_explains_them_in_r²SCAN+rVV10": {"angles_deg": [90.6, 90.1, 90.0], "volume_per_cation_site_A3": 32.79, "density_g_per_cm3": 9.649, "by_element": {"Al": {"coordination": 5.0, "bond_A": 1.887, "bader_charge_e": 2.59, "mean_born_charge_e": 3.28, "shift_against_O_pm_per_MV_per_cm": 0.53, "shift_against_O_pm_per_percent_of_strain": -0.99}, "Hf": {"coordination": 6.3, "bond_A": 2.113, "bader_charge_e": 2.72, "mean_born_charge_e": 5.1, "shift_against_O_pm_per_MV_per_cm": 1.07, "shift_against_O_pm_per_percent_of_strain": -1.68}, "O": {"coordination": 3.1, "bond_A": 2.078, "bader_charge_e": -1.4, "mean_born_charge_e": -2.52}}, "mean_stress_in_the_plane_GPa": 0.1, "anions'_mean_polar_shift_A": 0.2, "vacancies'_and_guest_anions'_sites": [{"what": "anion vacancy", "bonded_sites": ["Al", "Hf", "Hf", "Hf"], "nearest_dopant_A": 2.1, "nearest_vacancy_A": 6.0}, {"what": "anion vacancy", "bonded_sites": ["Al", "Al", "Hf", "Hf"], "nearest_dopant_A": 2.1, "nearest_vacancy_A": 6.0}], "effective_polar_frequency_per_cm": 283, "ions'_part_of_the_permittivity_33": {"linear": 23.2, "between fields of ±1 MV/cm": 23.3}, "with_the_ions_clamped": {"e33_C_per_m2": 0.49, "C33_GPa": 450}, "ions'_part_of_e33_C_per_m2": {"linear": -2.96, "between strains of ±0.5%": -2.99}}}, "tetragonal (P4₂/nmc)": {"orientation": "It has its fourfold axis in the film's plane.", "mean_static_permittivity": {"r²SCAN+rVV10": 24.6, "r²SCAN": 56.7, "PBEsol": 25.6, "LDA": 23.7}, "static_permittivity_normal_to_the_film": {"r²SCAN+rVV10": 25.3, "r²SCAN": 52.5, "PBEsol": 26.5, "LDA": 24.7}, "static_permittivity's_principal_values": {"r²SCAN+rVV10": [18.1, 24.5, 31.3], "r²SCAN": [18.5, 25.6, 126.1], "PBEsol": [19.5, 26.1, 31.3], "LDA": [18.3, 24.5, 28.4]}, "mean_optical_permittivity": {"r²SCAN+rVV10": 4.47, "r²SCAN": 4.44, "PBEsol": 4.84, "LDA": 4.86}, "gap_eV": {"r²SCAN+rVV10": 4.71, "r²SCAN": 4.73, "PBEsol": 4.18, "LDA": 4.14, "HSE06": 5.91}, "lattice_constants_A": {"r²SCAN+rVV10": [5.248, 4.973, 5.022], "r²SCAN": [5.278, 4.982, 5.032], "PBEsol": [5.243, 4.976, 5.022], "LDA": [5.182, 4.937, 4.982]}, "share_of_Hf_and_Zr_with_eight_bonds_of_those_that_vacancies_allow": {"r²SCAN+rVV10": 0.38, "r²SCAN": 0.38, "PBEsol": 0.38, "LDA": 0.38}, "what_explains_them_in_r²SCAN+rVV10": {"angles_deg": [90.4, 88.2, 90.0], "volume_per_cation_site_A3": 32.74, "density_g_per_cm3": 9.663, "by_element": {"Al": {"coordination": 4.3, "bond_A": 1.813, "bader_charge_e": 2.58, "mean_born_charge_e": 3.11, "shift_against_O_pm_per_MV_per_cm": 0.57}, "Hf": {"coordination": 6.5, "bond_A": 2.12, "bader_charge_e": 2.73, "mean_born_charge_e": 5.1, "shift_against_O_pm_per_MV_per_cm": 0.89}, "O": {"coordination": 3.1, "bond_A": 2.07, "bader_charge_e": -1.4, "mean_born_charge_e": -2.5}}, "mean_stress_in_the_plane_GPa": -1.5, "anions'_mean_tetragonal_shift_along_a_b_c_A": [0.33, 0.01, 0.04], "vacancies'_and_guest_anions'_sites": [{"what": "anion vacancy", "bonded_sites": ["Al", "Hf", "Hf", "Hf"], "nearest_dopant_A": 2.1, "nearest_vacancy_A": 5.7}, {"what": "anion vacancy", "bonded_sites": ["Al", "Al", "Hf", "Hf"], "nearest_dopant_A": 2.0, "nearest_vacancy_A": 5.7}], "effective_polar_frequency_per_cm": 272, "ions'_part_of_the_permittivity_33": {"linear": 20.8, "between fields of ±1 MV/cm": 20.9}}}, "monoclinic (P2₁/c)": {"orientation": "It has its long axis (when stress-free) along the film's normal and its twofold axis in the film's plane.", "mean_static_permittivity": {"r²SCAN+rVV10": 17.5, "r²SCAN": 18.2, "PBEsol": 18.3, "LDA": 17.3}, "static_permittivity_normal_to_the_film": {"r²SCAN+rVV10": 14.5, "r²SCAN": 14.9, "PBEsol": 15.1, "LDA": 14.4}, "static_permittivity's_principal_values": {"r²SCAN+rVV10": [14.3, 18.1, 20.0], "r²SCAN": [14.8, 18.6, 21.2], "PBEsol": [15.0, 19.0, 20.9], "LDA": [14.3, 18.1, 19.5]}, "mean_optical_permittivity": {"r²SCAN+rVV10": 4.44, "r²SCAN": 4.41, "PBEsol": 4.8, "LDA": 4.83}, "gap_eV": {"r²SCAN+rVV10": 4.45, "r²SCAN": 4.47, "PBEsol": 3.9, "LDA": 3.89, "HSE06": 5.55}, "lattice_constants_A": {"r²SCAN+rVV10": [5.248, 4.973, 5.169], "r²SCAN": [5.278, 4.982, 5.195], "PBEsol": [5.243, 4.976, 5.183], "LDA": [5.182, 4.937, 5.133]}, "what_explains_them_in_r²SCAN+rVV10": {"angles_deg": [98.6, 88.2, 90.0], "volume_per_cation_site_A3": 33.33, "density_g_per_cm3": 9.494, "by_element": {"Al": {"coordination": 5.4, "bond_A": 1.927, "bader_charge_e": 2.6, "mean_born_charge_e": 3.38, "shift_against_O_pm_per_MV_per_cm": 0.48}, "Hf": {"coordination": 6.5, "bond_A": 2.116, "bader_charge_e": 2.71, "mean_born_charge_e": 5.02, "shift_against_O_pm_per_MV_per_cm": 0.41}, "O": {"coordination": 3.3, "bond_A": 2.087, "bader_charge_e": -1.39, "mean_born_charge_e": -2.49}}, "mean_stress_in_the_plane_GPa": 2.3, "vacancies'_and_guest_anions'_sites": [{"what": "anion vacancy", "bonded_sites": ["Al", "Al", "Hf", "Hf"], "nearest_dopant_A": 2.2, "nearest_vacancy_A": 2.9}, {"what": "anion vacancy", "bonded_sites": ["Al", "Hf", "Hf"], "nearest_dopant_A": 2.1, "nearest_vacancy_A": 2.9}], "effective_polar_frequency_per_cm": 338, "ions'_part_of_the_permittivity_33": {"linear": 10.2, "between fields of ±1 MV/cm": 10.2}}}}, "r²SCAN+rVV10_structure_of_the_polar_phase": {"cell_A": [[10.495, 0.0, 0.0], [0.0, 9.946, 0.0], [-0.02, -0.098, 10.053]], "fractional_positions": {"Al": "0.9818 0.0169 0.9703; 0.7891 0.4977 0.7334; 0.4378 0.5204 0.5034; 0.5220 0.2337 0.2322", "Hf": "0.9798 0.9925 0.5049; 0.0174 0.7638 0.7628; 0.0298 0.7559 0.2598; 0.9838 0.4914 0.9958; 0.9882 0.4989 0.5006; 0.0176 0.2615 0.7500; 0.0125 0.2484 0.2426; 0.7624 0.9808 0.7559; 0.7482 0.0127 0.2502; 0.7243 0.7327 0.9756; 0.7332 0.7497 0.4974; 0.7712 0.4979 0.2437; 0.7400 0.2514 0.0014; 0.7427 0.2568 0.5196; 0.4929 0.9854 0.9919; 0.4865 0.0021 0.5003; 0.5084 0.7343 0.7343; 0.5191 0.7542 0.2515; 0.4767 0.4780 0.0223; 0.5214 0.2709 0.7552; 0.2701 0.9969 0.7590; 0.2748 0.9958 0.2486; 0.2356 0.7608 0.0060; 0.2337 0.7734 0.5105; 0.2694 0.4918 0.7607; 0.2629 0.4859 0.2584; 0.2336 0.2511 0.0058; 0.2332 0.2567 0.4963", "O": "0.8670 0.8625 0.9002; 0.8847 0.8533 0.6289; 0.8626 0.8578 0.3526; 0.9254 0.5954 0.8231; 0.8201 0.5919 0.5753; 0.9340 0.5944 0.3251; 0.8256 0.5986 0.0778; 0.8581 0.3612 0.8721; 0.9009 0.3640 0.6252; 0.8429 0.3694 0.3812; 0.8839 0.3544 0.1226; 0.9313 0.0937 0.8188; 0.8164 0.0891 0.5851; 0.9167 0.1029 0.3374; 0.8389 0.0739 0.0774; 0.6087 0.8713 0.8650; 0.6361 0.8854 0.6198; 0.6123 0.8999 0.3695; 0.6601 0.8743 0.1198; 0.6809 0.6322 0.8062; 0.5620 0.6405 0.5604; 0.6787 0.6500 0.3273; 0.5726 0.6431 0.0794; 0.6035 0.3692 0.9158; 0.6687 0.3816 0.6608; 0.6239 0.3803 0.1717; 0.6809 0.1401 0.8412; 0.5724 0.1619 0.5842; 0.6659 0.1784 0.3383; 0.5890 0.1319 0.0987; 0.3605 0.8562 0.8766; 0.3878 0.8669 0.6263; 0.3647 0.8625 0.3763; 0.3987 0.8557 0.1241; 0.4298 0.5912 0.8462; 0.3206 0.6148 0.5966; 0.4283 0.5965 0.3332; 0.3135 0.5887 0.0868; 0.3604 0.3547 0.8867; 0.4090 0.3887 0.6388; 0.3574 0.3826 0.4038; 0.3857 0.3369 0.1476; 0.4372 0.0954 0.8277; 0.3210 0.1005 0.5791; 0.4301 0.1103 0.3261; 0.3249 0.0843 0.0678; 0.1087 0.9059 0.8939; 0.1340 0.9012 0.6386; 0.1151 0.8998 0.3868; 0.1447 0.8825 0.1429; 0.1781 0.6620 0.8314; 0.0695 0.6653 0.5806; 0.1790 0.6548 0.3394; 0.0629 0.6616 0.0771; 0.1145 0.3974 0.8749; 0.1479 0.3955 0.6237; 0.1035 0.3868 0.3719; 0.1334 0.3902 0.1248; 0.1837 0.1643 0.8219; 0.0661 0.1589 0.5709; 0.1795 0.1589 0.3172; 0.0686 0.1467 0.0658"}}, "notes_on_the_results": {"doubts": ["Of two searches for the stress-free polar phase, before any neutral vacancy was added, the less distorted cell was kept, which lay 17% of the way to another phase or variant. The other, at 26%, was 27 meV per formula unit lower in r²SCAN+rVV10.", "The polar phase's softest strain has a modulus of 47 GPa in r²SCAN+rVV10, 33 GPa in r²SCAN, 44 GPa in PBEsol and 56 GPa in LDA, so the constants d that involve it are uncertain.", "In every method the tetragonal cell has distorted with the cell's own period, and only 38% of the Hf and Zr that could have eight bonds keep them. That can halve its permittivity.", "The methods disagree widely on the tetragonal phase's mean static permittivity: from 23.7 to 56.7."]}, "run_times": ["one phase's search with PET-MAD, and its r²SCAN+rVV10 relaxations in our DFT code, 3 runs (94 atoms): 1,580 to 2,860 s each on 4 vCPUs (AMD EPYC).", "one phase's search with PET-MAD, and its r²SCAN+rVV10 relaxations in our DFT code, 3 runs (94 atoms): 2,446 to 3,570 s each on 8 vCPUs (AMD EPYC).", "one phase's r²SCAN+rVV10 relaxations in our DFT code as a clamped film, with starts and steps from PET-MAD, 3 runs (94 atoms): 210 to 282 s each on 8 vCPUs (AMD EPYC, Intel Xeon).", "r²SCAN+rVV10 relaxations and responses to fields and strains, for 3 phases, in our DFT code (94 atoms): 5,835 s on 16 vCPUs (AMD EPYC).", "the phases relaxed again in r²SCAN, in our DFT code, with steps from PET-MAD (94 atoms): 501 s on 8 vCPUs (Intel Xeon).", "r²SCAN relaxations and responses to fields and strains, for 3 phases, in our DFT code (94 atoms): 4,390 s on 16 vCPUs (Intel Xeon Platinum 8375C).", "the phases relaxed again in PBEsol, in our DFT code, with steps from PET-MAD (94 atoms): 111 s on 8 vCPUs (AMD EPYC).", "PBEsol relaxations and responses to fields and strains, for 3 phases, in our DFT code (94 atoms): 1,619 s on 16 vCPUs (AMD EPYC).", "the phases relaxed again in LDA, in our DFT code, with steps from PET-MAD (94 atoms): 292 s on 8 vCPUs (AMD EPYC).", "LDA relaxations and responses to fields and strains, for 3 phases, in our DFT code (94 atoms): 2,133 s on 16 vCPUs (Intel Xeon).", "HSE06 single points in our DFT code, with a search for lower electronic states (94 atoms): 29 s on one H100."]}